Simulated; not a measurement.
{"formula": "ScFe2", "space_group": "P6_3/mmc", "property": "the formation energy and the cohesive energy", "method": {"name": "the RPA on formation and cohesion, starting from the crystal as relaxed in r²SCAN", "program": "VASP 6.6.1", "as_run": ["VASP calculated the energy by the RPA, with exact exchange, on r²SCAN's orbitals, for the structure that r²SCAN relaxed, and moved no atom."], "by_quantity": ["formation energy, cohesive energy: RPA"], "in_general": "Exact exchange plus correlation in the random-phase approximation (RPA), on r²SCAN's orbitals, for the relaxed crystal, its elements and most free atoms, without vibrations. It takes metals and magnets. In our tests it missed 41 measured formation enthalpies by 0.05 eV per atom on average, and r²SCAN by 0.07. Twelve light insulators' cohesive energies were 0.1 to 0.4 eV per atom below the measurements in Goldzak et al. (2022). VASP gives the exchange and correlation energies. In a second check, our DFT code repeats them for the crystal and most elements, but no free atom. Our own scripts combine and extrapolate runs with several cutoffs, k-meshes, boxes and frozen cores.", "caveats": ["In our two tests on magnetic alloys the RPA was no surer than r²SCAN: both came within 0.02 eV per atom of CoPt's measured formation enthalpy, and bound FePt about 0.1 too strongly.", "The error is judged from the changes with the k-mesh and from tests against a second program. The cohesive energy's error also has an allowance for the free atoms, which is largest, and partly a guess, for an open d shell. Both errors leave out the RPA's own error.", "The RPA's orbitals, r²SCAN's and not PBEsol's, were chosen here partly because they matched measured energies and volumes slightly better, in tests that may have included this crystal."]}, "notes": ["VASP calculated the energy by the RPA, with exact exchange, on r²SCAN's orbitals, for the structure that r²SCAN relaxed, and moved no atom.", "In our two tests on magnetic alloys the RPA was no surer than r²SCAN: both came within 0.02 eV per atom of CoPt's measured formation enthalpy, and bound FePt about 0.1 too strongly.", "The energy of ScFe₂ is raised by an estimated 0.02 eV per atom, in step with its pure elements' when their magnetism is taken from PBEsol's orbitals, which give truer moments.", "Each code has its own such shift, which cancels in a formation energy as far as the atoms keep their elements' moments.", "The error is judged from the changes with the k-mesh and from tests against a second program. The cohesive energy's error also has an allowance for the free atoms, which is largest, and partly a guess, for an open d shell. Both errors leave out the RPA's own error. The calculations went as far as 32 k-points for ScFe₂, with reduced cutoffs on the finest mesh."], "structure": {"cell": {"a": 4.989, "c": 8.134}, "sites": [["Sc", "4f", "1/3", "2/3", 0.0631], ["Fe", "2a", 0, 0, 0], ["Fe", "6h", 0.8331, 0.6662, 0.25]], "relaxed_in": "r²SCAN", "starting_structure": "a calculated one from the Materials Project"}, "values": {"formation_energy_by_the_RPA_in_eV_per_atom": -0.19, "cohesive_energy_by_the_RPA_in_eV_per_atom": 4.32}, "notes_on_the_results": {"notes": ["Formation energy by the RPA: −0.19 ± 0.07 eV per atom, from hcp Sc (space group P6_3/mmc) and ferromagnetic bcc Fe (space group Im-3m), whose energies were found beforehand. r²SCAN makes the moments of metallic Fe too large, so the magnetic part of its energy is the RPA's on PBEsol's orbitals, which in VASP raises the metal's energy by 0.03 eV for each Fe atom. Solid Sc and Fe are as r²SCAN+rVV10 relaxed them.", "r²SCAN itself gives a formation energy of −0.146 eV per atom.", "Cohesive energy by the RPA: 4.32 ± 0.42 eV per atom, from free atoms, without zero-point motion. For comparison, it gives 3.9 ± 0.3 for hcp Sc and 4.2 ± 0.6 for ferromagnetic bcc Fe, in eV per atom.", "r²SCAN itself gives a cohesive energy of 4.60 eV per atom. On the same structure as the RPA, exact exchange alone gives −2.7 eV per atom, so that without correlation the crystal wouldn't be bound.", "ScFe₂ was run with spin, in the magnetic order that it was relaxed in, and r²SCAN's orbitals give it up to 2.5 μB on an atom."], "on_the_method": {"uncertainty_of_the_calculation": {"formation energy": "0.07 eV per atom", "cohesive energy": "0.42 eV per atom"}}}, "run_times": {"this_calculation": ["Choice of k-meshes: 1 s on 4 vCPUs (AMD EPYC).", "VASP, r²SCAN ground state, 2 runs (12 atoms, spin-polarised): 61 s (2×2×2 k-mesh) and 37 min (12×12×12 k-mesh) on 16 vCPUs (AMD EPYC).", "VASP, RPA@r²SCAN total energy with its ground state (12 atoms, 2×2×2 k-mesh, 460 eV cutoff, all bands, 307 eV response cutoff, spin-polarised): 3.4 h on 32 vCPUs (Intel Xeon).", "VASP, RPA@r²SCAN total energy at reduced cutoffs with its ground state, 3 runs (12 atoms, 380 eV cutoff, bands to 220 eV, 150 eV response cutoff, spin-polarised): from 13 min (2×2×2 k-mesh) to 80 min (32 k-points) on 32 vCPUs, summing to 2.2 h.", "Together these used 189 vCPU-hours."]}}